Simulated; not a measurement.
{"formula": "BiSnIrO6", "space_group": "P-31c", "property": "magnetic ground state among collinear orders", "method": {"name": "r²SCAN", "program": "The DFT code, and the DFT code for spin–orbit coupling, in r²SCAN's locally collinear form", "known_error": "On oxides and halides that come out as metals without a U in our tests, it told rightly whether a magnet has a net moment or is an antiferromagnet in 25 of 44, and gave moments to 32 of 38 that have no magnetic order. Its competing phases and elements may have used one too. Put on one zero, their energies agreed within 0.13 meV per atom in nine of ten, but about one magnetic run in fifty ended in another state."}, "notes": ["The moments are spins alone, and a site's is that within a sphere whose radius is about 0.4 of its atom's shortest bond. That holds only a third to three quarters of a 4d or 5d ion's spin.", "The values with spin–orbit coupling rest on a further run, with no atom moved and the spins started along c. All the others leave it out.", "Without a U, r²SCAN can turn an insulating oxide or halide with moments into a metal.", "The magnetic orders were compared without spin–orbit coupling, which is strong on Ir, and can change which is lowest.", "r²SCAN can give a metal moments that are too large, or that the real one lacks, and can choose the wrong order."], "caution": "Some of these results are doubtful; see the notes after them.", "structure": {"cell": {"a": 5.34, "c": 9.727}, "sites": [["Bi", "2b", 0, 0, 0], ["Sn", "2c", "1/3", "2/3", 0.25], ["Ir", "2d", "2/3", "1/3", 0.25], ["O", "12i", 0.0148, 0.3715, 0.6389]], "relaxed_in": "r²SCAN", "starting_structure": "a calculated one from the Alexandria database"}, "values": {"magnetic_order": "ferromagnetic", "kind_of_order_is_decided_in_this_method": true, "net_moment_μB_per_formula_unit": 2.0, "magnetisation_T": 0.19, "site_moments_μB": {"Ir": 0.79, "O": 0.13}, "spin_polarisation_at_fermi_level_percent": -91, "with_spin_orbit": {"sizes_of_spin_moments_μB": {"Ir": 0.65}, "net_spin_moment_μB_per_formula_unit": 1.64}, "without_it_on_the_same_k_points": {"sizes_of_spin_moments_μB": {"Ir": 0.8}, "net_spin_moment_μB_per_formula_unit": 2.0}, "list_of_orders": [{"order": "parallel spins", "energy_meV_per_magnetic_atom": 0}, {"order": "spins opposed in none of the Ir–Ir pairs at 5.34 Å and half at 5.76 Å", "energy_meV_per_magnetic_atom": 8.8}, {"order": "spins opposed in none of the Ir–Ir pairs at 5.34 Å and all at 5.76 Å", "energy_meV_per_magnetic_atom": 13.1}, {"order": "spins opposed in 2/3 of the Ir–Ir pairs at 5.34 Å and half at 5.76 Å", "energy_meV_per_magnetic_atom": 28}]}, "ground_state": {"method": "r²SCAN", "program": "The DFT code, and the DFT code for spin–orbit coupling, in r²SCAN's locally collinear form", "energy_above_hull_meV_per_atom": 72}, "notes_on_the_results": {"notes": ["By their coarse meshes of k-points, the list's energies can be several meV off.", "The polarisation is averaged over about 0.1 eV, and is negative since it favours the minority spin.", "This is the lowest state found from nine collinear starts. The list's distances and energies, per Ir, are from rougher runs with fewer k-points, on the structure relaxed from parallel spins. With the full k-points, and relaxed only where that promised a gain, the best other state lies 8.3 meV per Ir higher. The list leaves out further states, from +31 up.", "The majority spin has a gap of 2.08 eV, with the Fermi level within 0.05 eV of its lower edge.", "The run with the coupling was started afresh, and also from larger moments. The starts ended within 0.1 meV per atom of each other, and the first is given.", "With spin–orbit coupling, Ir's spin density can point many ways within each atom, and r²SCAN has no unique form for that. The run with it takes the locally collinear form, which follows the spin's direction at each point. The gap and Ir's spin can depend strongly on that choice, and on the code. The projected form, which is the DFT code's default and takes only the spin along one axis, tends to give narrower gaps, and the multicollinear form wider ones. None is known to be the most accurate.", "The integral of the spin density's size, whatever its direction, is 1.71 μB per formula unit with the coupling and 2.08 without it."]}}